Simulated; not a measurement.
{"formula": "Ba3In2F12", "space_group": "P4/mbm", "property": "elastic stiffness", "method": {"name": "r²SCAN, from the stresses under strains of about 1% with the atoms relaxed, at 0 K", "program": "dft", "known_error": "In our tests of r²SCAN on semiconductors and insulators without moments, the bulk modulus was typically 6% from the measured one (167 crystals), and the shear modulus 4%, mostly too high (57)."}, "notes": ["The constants are the independent ones, in Voigt's notation, with x along a and y in the plane of a and b.", "The first three moduli are a polycrystal's, as Hill's means of Reuss's and Voigt's bounds, and they give the sound speeds and the Debye temperature. The hydrostatic bulk modulus is a single crystal's, in the limit of zero pressure. The minimum conductivity is Cahill's estimate of what vibrations alone would carry in the same solid fully disordered, at high temperature, and isn't the crystal's.", "An elastically stable crystal can still have unstable vibrations.", "The remaining notes are on the crystal's structure and ground state.", "The gap of a halide in r²SCAN is typically 25 to 35% too narrow, by our tests."], "structure": {"cell": {"a": 9.546, "c": 5.646}, "sites": [["Ba", "2a", 0, 0, 0], ["Ba", "4h", 0.1798, 0.6798, 0.5], ["In", "4g", 0.367, 0.867, 0], ["F", "4f", 0, 0.5, 0.2222], ["F", "4g", 0.2066, 0.7066, 0], ["F", "16l", 0.0564, 0.2264, 0.2581]], "relaxed_in": "r²SCAN", "starting_structure": "a calculated one from the Materials Project"}, "values": {"bulk_modulus_GPa": 65.7, "shear_modulus_GPa": 27.4, "young_modulus_GPa": 72.1, "poisson_ratio": 0.32, "elastically_stable": true, "elastic_constants_GPa": {"C11": 105, "C12": 38.0, "C13": 47.3, "C33": 119, "C44": 24.6, "C66": 23.6}, "density_g_per_cm3": 5.61, "hydrostatic_bulk_modulus_GPa": 65.4, "bulk_modulus_bounds_GPa": [65.4, 66.1], "shear_modulus_bounds_GPa": [27.1, 27.7], "universal_anisotropy_index": 0.12, "bulk_over_shear_modulus": 2.4, "young_moduli_along_x_y_z_GPa": [82.0, 82.0, 88.0], "linear_compressibilities_along_x_y_z_per_TPa": [5.72, 5.72, 3.85], "longitudinal_sound_speed_km_per_s": 4.27, "transverse_sound_speed_km_per_s": 2.21, "mean_sound_speed_km_per_s": 2.47, "debye_temperature_K": 298, "minimum_lattice_thermal_conductivity_W_per_m_K": 0.79}, "ground_state": {"method": "r²SCAN", "program": "dft", "energy_above_hull_meV_per_atom": 0, "magnetic_order": "none"}, "run_times": {"this_property": ["r²SCAN relaxation in a fixed cell for the elastic constants, 5 runs (34 atoms, 45 k-points): from 14 s (3 steps) to 30 s (4 steps) on 16 vCPUs (AMD EPYC), summing to 2.0 min."]}}